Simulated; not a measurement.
{"formula": "Cs2PtBr6", "space_group": "Fm-3m", "property": "relaxed structure and formation energy", "method": {"name": "r²SCAN+rVV10", "program": "dft", "known_error": "On compounds with a large volume per atom in our tests, it missed measured formation enthalpies by 0.06 eV per atom and volumes by 1.7% on average."}, "notes": ["A learned potential took the relaxation's first steps, and DFT finished it. No distortion of lower symmetry was looked for, except any that an order of spins or orbitals brings, so the crystal may be unstable against one.", "The values with spin–orbit coupling rest on a further run, with no atom moved. All the others leave it out.", "The hull is built from a list of measured and predicted phases of these elements, in the same method. Most of those were relaxed by a learned potential and then loosely by DFT, which in a few left the potential's cell as it was.", "In our tests the cohesive energies of 22 transition metals missed by 0.4 eV per atom on average, and a compound carries its elements' errors in proportion.", "The formation energy is relative to bcc Cs, fcc Pt and solid Br₂.", "Our list of phases has no other structure of this formula, so none was compared.", "In our tests on compounds of Rh, Ir, Pd, Pt or Au with oxygen or a halogen, the gap in r²SCAN+rVV10 was typically 30 to 50% narrower than HSE06's, which may itself be too wide."], "values": {"formation_energy_eV_per_atom": -1.235, "energy_above_hull_meV_per_atom": 0, "cohesive_energy_eV_per_atom": 3.08, "band_gap_eV": 1.46, "gap_is_direct": false, "least_direct_gap_eV": 1.48, "density_g_per_cm3": 5.26, "volume_Å3_per_atom": 32.97, "magnetic_order": "none", "formation_energy_with_spin_orbit_eV_per_atom": -1.232, "band_gap_with_spin_orbit_eV": 1.4, "least_direct_gap_with_spin_orbit_eV": 1.47, "dimensions_of_bonding": 3, "is_polar": false, "nearest_neighbours_Å": {"Pt–Br": 2.49, "Cs–Br": 3.75}, "neighbours": {"Cs": "12 Br at 3.75 Å [CsBr₁₂ cuboctahedron]", "Pt": "6 Br at 2.49 Å [PtBr₆ octahedron]", "Br": "1 Pt at 2.49 Å and 4 Cs at 3.75 Å"}, "lowest_mixture_of_other_formulas": [{"formula": "PtBr4", "space_group": "Pbca", "share_of_atoms": 0.556, "formation_energy_eV_per_atom": -0.318, "structure_is_by_analogy": true}, {"formula": "CsBr", "space_group": "Pm-3m", "share_of_atoms": 0.444, "formation_energy_eV_per_atom": -2.06, "structure_is_from": "the Materials Project"}], "energy_above_that_mixture_meV_per_atom": -143}, "measured": ["The measured refractive index is 1.972, on a powder (Swanson et al., NBS Circular 539, 1959).", "Measured: optical gap 1.88 eV (powder)."], "structure": {"cell": {"a": 10.588}, "sites": [["Cs", "8c", 0.25, 0.25, 0.25], ["Pt", "4a", 0, 0, 0], ["Br", "24e", 0.2352, 0, 0]], "relaxed_in": "r²SCAN+rVV10", "before_relaxation": {"source": "a calculated one from the Materials Project", "space_group": "Fm-3m", "cell": {"a": 10.816}, "sites": [["Cs", "8c", 0.25, 0.25, 0.25], ["Pt", "4a", 0, 0, 0], ["Br", "24e", 0.2308, 0, 0]]}}, "notes_on_the_results": {"notes": ["The relaxed crystal is itself among the listed phases, one from the Materials Project, and the Materials Project or the COD lists a sample in its space group.", "No moments survive from a start with parallel spins.", "The band gap is indirect, from Γ to X. The least direct gap lies at X."]}, "run_times": {"relaxation_and_ground_state": ["r²SCAN+rVV10 single point, 3 runs (9 atoms): from 6 s (3×3×3 k-mesh) to 34 s (3×3×3 k-mesh, spin-polarised) on 4 vCPUs, summing to 48 s.", "r²SCAN+rVV10 relaxation (9 atoms, 3×3×3 k-mesh, 6 steps): 54 s on 4 vCPUs (Intel Xeon).", "r²SCAN+rVV10 single point with band energies, 2 runs (9 atoms, 3×3×3 k-mesh): 6 s (bands at 5 k-points) and 9 s (bands at 21 k-points) on 4 vCPUs.", "r²SCAN+rVV10+SOC single point with band energies (9 atoms, 3×3×3 k-mesh, bands at 9 k-points): 18 s on 16 vCPUs (Intel Xeon).", "Together these used 13 vCPU-minutes."]}}